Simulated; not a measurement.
{"formula": "C8H16Cu4I4S4", "space_group": "P4/n", "property": "refractive index and optical absorption", "method": {"name": "r²SCAN+rVV10 by independent particles, moved to HSE06's gap, without excitons, local fields, phonons or spin–orbit coupling", "program": "dft", "known_error": "In our tests on 54 crystals with direct gaps over 1.2 eV, it missed the refractive index measured below the gap by 3% on average, while Abbe numbers were about a quarter too high, and absorption near the edge was often only half the measured."}, "notes": ["Local fields would lower the index and the absorption most for light polarised perpendicular to its layers. In our tests on four layered semiconductors, that index less the one within the layers was 0.2 to 0.6 too high, so a large birefringence may be half the real one, and a small one many times too small or of the wrong sign. If p, d or f levels of I form a band edge, spin–orbit coupling mixes them, which can brighten a weak or forbidden transition, though not one that parity forbids.", "The onsets share the error of HSE06's gap. In our tests on 80 compounds of Cu or Ag, HSE06 missed the measured gap by 0.35 eV on average, and was usually too narrow.", "The remaining notes are on the crystal's structure and ground state.", "r²SCAN binds monovalent Cu in halides too weakly against divalent Cu and the metal, by 0.3 to 0.5 eV for each Cu atom in our tests against measurement. So it makes the real CuCl, CuBr and CuI unstable, and halides with less Cu too stable.", "r²SCAN+rVV10 puts Cu's and Ag's filled d levels too high, so such a compound's gap is typically 0.6 to 1.1 eV too narrow, and can close."], "structure": {"origin_choice": 2, "cell": {"a": 11.114, "c": 8.095}, "sites": [["Cu", "8g", 0.1366, 0.7265, 0.1103], ["C", "8g", 0.0583, 0.3455, 0.5996], ["C", "8g", 0.0853, 0.1152, 0.7409], ["H", "8g", -0.006, 0.4013, 0.5323], ["H", "8g", 0.047, 0.4632, 0.8116], ["H", "8g", 0.124, 0.3134, 0.5094], ["H", "8g", 0.1425, 0.1637, 0.828], ["S", "8g", 0.0309, 0.7832, 0.3347], ["I", "8g", 0.0206, 0.7636, 0.8365]], "relaxed_in": "r²SCAN+rVV10", "starting_structure": "a measured one from the Crystallography Open Database"}, "values": {"refractive_index_at_long_wavelengths": 2.02, "electronic_permittivity": 4.1, "refractive_index_at_589_nm": 2.11, "refractive_index_at_589_nm_by_polarisation": {"across c": 2.14, "along c": 2.04}, "birefringence_at_long_wavelengths": 0.086, "birefringence_at_589_nm": 0.106, "abbe_number": 14, "onset_of_direct_absorption_at_1_per_μm_eV": 3.11, "onset_above_band_gap_eV": 0.48, "onset_of_direct_absorption_at_10_per_μm_eV": 3.4, "direct_absorption_at_589_nm_per_μm": 0, "efficiency_of_an_ideal_solar_cell_0.5_μm_thick_by_direct_absorption_percent": 3.7}, "ground_state": {"method": "r²SCAN+rVV10", "program": "dft", "energy_above_hull_meV_per_atom": 51, "magnetic_order": "none"}, "notes_on_the_results": {"notes": ["Every transition is moved up by 0.89 eV, which makes the least direct gap 2.76 eV, as in HSE06. The band gap in HSE06 is 2.62 eV, and without phonons nothing is absorbed between the two.", "The transition across r²SCAN+rVV10's least direct gap, at Γ, is forbidden or nearly so: its Kane energy 2|p|²/m is under 0.01 eV. The first transition at that point whose mean Kane energy is 1 eV or more lies 0.49 eV higher.", "Direct absorption that is under 1 per μm, but can still matter in a thick piece, begins at the least direct gap of 2.76 eV.", "Up to 10 eV, the mean ε₂, smoothed by 0.1 eV, has peaks of 1.6 at 3.7 eV, 4.6 at 7.9 eV and 4.8 at 9.5 eV.", "Sunlight (AM1.5G) offers 4.8 mA/cm² above the band gap of 2.62 eV, of which a film 500 nm thick on a mirror, with no reflection at its front, absorbs 1.8 by direct transitions. With only the radiative loss of a perfect absorber with that gap, a film's efficiency would be 3.7%.", "Spin–orbit coupling, which is left out, narrows the band gap by 0.05 eV, but hardly changes the least direct one. The Abbe number would be lower, with the edge so near to blue light.", "The remaining notes are on the crystal's structure and ground state.", "Its volume ends 5% smaller than in the measured structure from which it began. The calculation leaves out thermal and zero-point expansion."]}, "run_times": {"this_property": ["HSE06 single point with band energies (72 atoms, 8 k-points, bands at 2 k-points): 50 s on 32 vCPUs (AMD EPYC).", "r²SCAN+rVV10 single point with independent-particle optics (72 atoms, 16 k-points, 429 bands, k·p interpolation between the k-points): 3.1 min on 16 vCPUs (Intel Xeon).", "r²SCAN+rVV10 single point with independent-particle optics (72 atoms, 16 k-points, 1 k-point for the optics, 101 empty bands): 90 s on 16 vCPUs (Intel Xeon).", "Together these used 1.7 vCPU-hours."]}}